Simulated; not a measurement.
{"formula": "Ba5RhAu", "space_group": "C2/c", "property": "electric field gradients and quadrupole couplings", "method": {"name": "r²SCAN", "program": "dft", "known_error": "These runs use's own PAW data, which differ from the ground state's."}, "notes": ["The gradients are for atoms at rest. Vzz is the tensor's principal value of largest size. A coupling is the size of eQVzz/h, for the isotope's tabulated quadrupole moment Q (Stone, IAEA, INDC(NDS)-0833, 2021). A site's number counts its element's sites in the structure's order.", "Spin–orbit coupling is left out, which can move the gradients at and beside Au. In our tests it moved some heavy elements' by next to nothing, and Bi's in Bi₂Se₃ by over half."], "caution": "Some of these results are doubtful; see the notes after them.", "values": {"sites": {"Ba1": {"Vzz_1e21_V_per_m2": -8.34, "asymmetry": 0.39, "isotope": "137Ba", "quadrupole_coupling_size_MHz": 47.6, "highest_NQR_line_MHz": 24.4}, "Ba2": {"Vzz_1e21_V_per_m2": -5.68, "asymmetry": 0.81, "isotope": "137Ba", "quadrupole_coupling_size_MHz": 32.4, "highest_NQR_line_MHz": 17.9}, "Ba3": {"Vzz_1e21_V_per_m2": -2.18, "asymmetry": 0.75, "isotope": "137Ba", "quadrupole_coupling_size_MHz": 12.5, "highest_NQR_line_MHz": 6.78}, "Rh": {"Vzz_1e21_V_per_m2": -7.83, "asymmetry": 0.44}, "Au": {"Vzz_1e21_V_per_m2": -29.6, "asymmetry": 0.24, "Vzz_axis": "at 87° to its shortest bond (to Ba)", "isotope": "197Au", "quadrupole_coupling_size_MHz": 391, "highest_NQR_line_MHz": 197}}}, "structure": {"cell": {"a": 11.904, "b": 10.353, "c": 11.85, "beta": 110.16}, "sites": [["Ba", "4e", 0, 0.738, 0.25], ["Ba", "8f", 0.1097, 0.3085, 0.1464], ["Ba", "8f", 0.1928, 0.0282, 0.5106], ["Rh", "4c", 0.25, 0.25, 0], ["Au", "4e", 0, 0.0545, 0.25]], "relaxed_in": "r²SCAN", "starting_structure": "a calculated one from the Alexandria database"}, "ground_state": {"method": "r²SCAN", "program": "dft", "energy_above_hull_meV_per_atom": 70, "magnetic_order": "none"}, "notes_on_the_results": {"notes": ["By Löwdin's projections in the DFT code, Au's d orbitals hold 9.71 electrons, and dxy + dx²−y² − (dxz + dyz)/2 − dz² is −0.03, with z along the axis of Vzz. These counts move charge from anions to cations, so they compare only between sites with like neighbours, and to about 0.03 electron. A positive imbalance makes Vzz more positive, but uneven p orbitals, which aren't counted, often outweigh it.", "The gradient at Au is less sure than the known error says. Those of linear gold(I) were 11 to 38% too small, and those of square-planar gold(III) up to 1.9 mm/s off, most of all where the measured one is near zero.", "At Ba1, Ba2, Ba3 and Rh, a coarser mesh of k-points may change the gradient by up to a quarter, or by 0.04 × 10²¹ V/m² where it is small.", "Where the asymmetry is near 1, Vzz's sign and axis say little."]}, "run_times": {"this_property": ["r²SCAN single point with electric field gradients (14 atoms, 300 k-points): 35 s on 16 vCPUs (Intel Xeon).", "r²SCAN single point with electric field gradients on a coarser k-mesh as a check (14 atoms, 147 k-points): 2.3 min on 4 vCPUs (Intel Xeon).", "r²SCAN single point (14 atoms, 147 k-points): 35 s on 16 vCPUs (Intel Xeon).", "Together these used 28 vCPU-minutes."]}}